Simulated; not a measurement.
{"formula": "LiSrPO4", "space_group": "P6_1", "property": "effective masses", "method": {"name": "r²SCAN without spin–orbit coupling or phonons, as the bare bands' conductivity masses, averaged over each edge's carriers at 300 K", "program": "The DFT code and BoltzTraP2 26.3.1", "known_error": "We have no test on bands as narrow as its holes', whose masses depend strongly on the functional, and whose real carriers often hop as small polarons, while in our tests the electrons' masses of 12 semiconductors were 8% off HSE06's."}, "notes": ["A carrier's mass is the harmonic mean over directions.", "The distance to the next band is the least at one k-point, among the states within 0.1 eV of the edge.", "A density-of-states mass gives the effective density of states at 300 K, and can lie under the conductivity mass where a band isn't parabolic.", "Values are capped at 50 mₑ. A heavier mass is only rough, and the interpolation's noise can make it far too light.", "The remaining notes are on the crystal's structure and ground state.", "The gap in r²SCAN is typically 20 to 30% too narrow, by our tests."], "values": {"electron_mass_mₑ": 0.56, "electron_masses_by_direction_mₑ": {"in the ab plane": 0.57, "along c": 0.56}, "electron_density_of_states_mass_mₑ": 0.57, "effective_density_of_conduction_states_at_300_K_per_cm3": 1.1e+19, "conduction_bottom_at": "Γ", "distance_to_the_next_conduction_band_eV": 0.02, "hole_mass_mₑ": 28, "hole_masses_by_direction_mₑ": {"in the ab plane": "over 50", "along c": 14}, "hole_density_of_states_mass_mₑ": 24, "effective_density_of_valence_states_at_300_K_per_cm3": 3e+21, "valence_top_at": "M", "distance_to_the_next_valence_band_eV": 0.0}, "structure": {"cell": {"a": 4.99, "c": 24.661}, "sites": [["Li", "6a", 0.2802, 0.6108, 0], ["Sr", "6a", 0.0013, 0.0116, 0.3905], ["P", "6a", 0.2918, 0.6801, 0.8005], ["O", "6a", 0.0269, 0.3389, 0.3055], ["O", "6a", 0.0949, 0.6003, 0.1776], ["O", "6a", 0.1032, 0.7499, 0.4742], ["O", "6a", 0.1911, 0.6155, 0.0771]], "relaxed_in": "r²SCAN", "starting_structure": "a calculated one from the Materials Cloud three-dimensional crystals database, as copied in the data set Massive Atomic Diversity"}, "ground_state": {"method": "r²SCAN", "program": "dft", "energy_above_hull_meV_per_atom": 13, "magnetic_order": "none"}, "notes_on_the_results": {"notes": ["Holes, whose edge lies at M: 52 mₑ in the ab plane and 14.5 along c, with a harmonic mean of 27.8. Their density-of-states mass, with all bands and valleys, is 24.4 mₑ. At the edge's own wavevector, the next band lies 0.03 eV lower. Among the states within 0.1 eV of the edge, that vertical distance falls to zero."]}, "run_times": {"this_property": ["r²SCAN single point with band energies, 6 runs (42 atoms, 25 k-points): from 24 s (bands at 28 k-points) to 3.1 min (bands at 320 k-points) on 16 vCPUs (AMD EPYC), summing to 8.3 min.", "BoltzTraP2, band interpolation and Boltzmann transport (42 atoms, 18 bands, 252 irreducible k-points): 30 s on 4 vCPUs (AMD EPYC).", "Together these used 2.2 vCPU-hours."]}}